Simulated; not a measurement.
{"formula": "RbHg2Se2I", "space_group": "Cmcm", "property": "Bader charges", "method": {"name": "r²SCAN+rVV10, with Bader's analysis of the density", "program": "our DFT code", "known_error": "In our tests on over 100 crystals, our DFT code's and VASP's mean charges of an element differed by 0.01 e in the median, and by about 0.3 e at most, in perchlorates, where our DFT code's match a calculation with all the electrons."}, "notes": ["A Bader charge is not an oxidation state: in a salt it's usually smaller, and in an alloy it also counts how the atoms share the space.", "Our own script averages the atoms' charges, and gives any maximum of the density on a bond between two like atoms of a non-metal or metalloid to those atoms.", "The values leave out spin–orbit coupling.", "The remaining notes are on the crystal's structure and ground state.", "The gap in r²SCAN+rVV10 is typically 20 to 30% too narrow, by our tests."], "values": {"mean_charges_e": {"Rb": 0.81, "Hg": 0.41, "Se": -0.44, "I": -0.75}, "mean_basin_volumes_Å3": {"Rb": 29.1, "Hg": 28.9, "Se": 35.3, "I": 56.9}}, "structure": {"cell": {"a": 17.48, "b": 7.237, "c": 7.105}, "sites": [["Rb", "4c", 0, 0.1968, 0.25], ["Hg", "8e", 0.3184, 0, 0], ["Se", "8g", 0.1909, 0.2624, 0.25], ["I", "4c", 0, 0.6987, 0.25]], "relaxed_in": "r²SCAN+rVV10", "starting_structure": "a calculated one from the Alexandria database"}, "ground_state": {"method": "r²SCAN+rVV10", "program": "our DFT code", "energy_above_hull_meV_per_atom": 78, "magnetic_order": "none"}, "notes_on_the_results": {"notes": ["The basins leave out 5% of the cell, where the density is under 0.001 electrons per bohr³.", "The remaining notes are on the crystal's structure and ground state.", "The crystal's relaxation began in space group P2_1/m with 12 atoms in the primitive cell, and ended within 0.03 Å of the higher symmetry of space group Cmcm."]}, "run_times": {"this_property": ["Our DFT code, r²SCAN+rVV10 single point with Bader charges (12 atoms, 100 k-points): 18 s on 16 vCPUs (Intel Xeon)."]}}